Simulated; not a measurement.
{"formula": "RbTl2UBr8", "space_group": "P2/m", "property": "relaxed structure and formation energy", "method": {"name": "r²SCAN+rVV10", "program": "dft", "known_error": "On compounds of Pa to Cm in our tests, with or without rVV10, it missed over 50 measured formation enthalpies by 0.07 to 0.08 eV per atom and 147 volumes by 2.2% on average. Its competing phases and elements may have used any of our builds. Put on one zero, their energies agreed within 0.13 meV per atom in nine of ten, but about one magnetic run in fifty ended in another state."}, "notes": ["A learned potential took the relaxation's first steps, and DFT finished it. No distortion of lower symmetry was looked for, except any that an order of spins or orbitals brings, so the crystal may be unstable against one.", "The values with spin–orbit coupling rest on a further run, with no atom moved and the spins started along c. All the others leave it out. With Pa to Cm we haven't tested the coupling's effect on the formation energy against measurement, and it can differ much between functionals and between programs.", "The hull is built from a list of measured and predicted phases of these elements, in the same method. Most of those were relaxed by a learned potential and then loosely by DFT, which in a few left the potential's cell as it was.", "In our tests the cohesive energies of Th to Cm missed by up to 1 eV per atom.", "Without spin–orbit coupling, which lowers free atoms of Tl, Pb, Bi and Po, the cohesive energy is too high.", "A label such as Br1 counts that element's sites, in the structure's order.", "The formation energy is relative to bcc Rb, hcp Tl, α-U and solid Br₂.", "Our list of phases has no other structure of this formula, so none was compared.", "A partly filled 5f shell has several states in r²SCAN, and a calculation can end in one that is up to 0.1 eV per atom above the lowest, with another gap and another ranking of the magnetic orders.", "The moments on uranium are the spins alone, without the orbital moment, which opposes the spin and is usually as large or larger. The real moments on uranium, and their order, may be quite different, or they may vanish.", "Uranium has no stable isotope, so this crystal is radioactive.", "r²SCAN+rVV10 can choose the wrong magnetic order, or give one to a crystal that really has none."], "caution": "Some of these results are doubtful; see the notes after them.", "structure": {"cell": {"a": 6.235, "b": 9.988, "c": 7.734, "beta": 111.32}, "sites": [["Rb", "1a", 0, 0, 0], ["Tl", "2l", 0.5, 0.2235, 0.5], ["U", "1b", 0, 0.5, 0], ["Br", "2m", 0.5846, 0, 0.2664], ["Br", "2n", 0.4427, 0.5, 0.2181], ["Br", "4o", 0.0577, 0.3045, 0.7775]], "relaxed_in": "r²SCAN+rVV10", "before_relaxation": {"source": "a calculated one from the Alexandria database", "space_group": "P2/m", "cell": {"a": 7.219, "b": 9.926, "c": 7.755, "beta": 91.84}, "sites": [["Rb", "1a", 0, 0, 0], ["Tl", "2l", 0.5, 0.228, 0.5], ["U", "1b", 0, 0.5, 0], ["Br", "2m", 0.3818, 0, 0.2608], ["Br", "2n", 0.3168, 0.5, 0.1901], ["Br", "4o", 0.1355, 0.3066, 0.7908]]}}, "values": {"formation_energy_eV_per_atom": -1.332, "energy_above_hull_meV_per_atom": 67, "cohesive_energy_eV_per_atom": 3.28, "band_gap_eV": 0.92, "gap_is_direct": false, "least_direct_gap_eV": 0.95, "density_g_per_cm3": 5.08, "volume_Å3_per_atom": 37.39, "magnetic_order": "antiferromagnetic", "kind_of_order_is_decided_in_this_method": false, "net_moment_μB_per_formula_unit": 0.0, "formation_energy_with_spin_orbit_eV_per_atom": -1.316, "band_gap_with_spin_orbit_eV": 0.83, "dimensions_of_bonding": 3, "is_polar": false, "nearest_neighbours_Å": {"U–Br": 2.66, "Tl–Br": 3.04, "Rb–Br": 3.47}, "neighbours": {"Rb": "8 Br (2 at 3.47, 4 at 3.58 and 2 at 3.85 Å)", "Tl": "6 Br (2 at 3.04, 2 at 3.45 and 2 at 3.46 Å, the nearest two 85° apart) [2 more Br at 4.14 Å]", "U": "6 Br (2 at 2.66 and 4 at 2.71 Å) [UBr₆ octahedron, angles 87 to 93°]", "Br1": "2 Tl at 3.04 Å (95° apart) and 2 Rb at 3.47 and 3.85 Å", "Br2": "1 U at 2.66 Å and 2 Tl at 3.46 Å", "Br3": "1 U at 2.71 Å, 1 Tl at 3.45 Å and 1 Rb at 3.58 Å"}, "lowest_mixture_of_other_formulas": [{"formula": "RbUBr6", "space_group": "C2/c", "share_of_atoms": 0.667, "formation_energy_eV_per_atom": -1.621, "structure_is_by_analogy": true}, {"formula": "TlBr", "space_group": "Pm-3m", "share_of_atoms": 0.333, "formation_energy_eV_per_atom": -0.954, "structure_is_from": "the Materials Project"}], "energy_above_that_mixture_meV_per_atom": 67}, "notes_on_the_results": {"notes": ["The lowest orders that were compared lie within 1 meV per magnetic atom of each other, so in this method the crystal would order only below about 10 K, if at all, unless other pairs of spins couple more strongly.", "The crystal's relaxation moved far from the starting structure.", "Through its 6 Br, Tl shares edges with 2 Tl and 2 U. Through its 6 Br, U shares edges with 4 Tl. That count leaves out Rb.", "The crystal's strongest bonds, judged by their lengths, formed layers before its relaxation, and now form a three-dimensional network. A bond that joins them, Rb–Br, has shortened from 4.96 to 3.85 Å.", "The magnetic order is undecided, since the lowest states are too close to rank with confidence.", "The gap depends on the order: in r²SCAN+rVV10 and on the same k-points, another state, with a net moment of 1.0 μB per formula unit, has a gap that is 0.05 eV narrower.", "Its gap is called direct or indirect in the zone of the magnetic cell, which is twice as large as the crystal's primitive cell and folds its bands. r²SCAN puts the filled 5f levels of uranium too high and the empty ones too low, so the real gap may be much wider than r²SCAN's, as it was by 1.5 to 2 eV in our tests of three dioxides.", "Spin–orbit coupling changes the gap by at most a third, and on average narrows the direct gaps by under a third of the least one, so the bands are taken not to be inverted by it."]}, "run_times": {"relaxation_and_ground_state": ["The learned potential PET-OMat, first guess at the structure, which DFT may not use (12 atoms): 7 s on 4 vCPUs (Intel Xeon).", "r²SCAN+rVV10 single point, 2 runs (12 atoms): 19 s (32 k-points, light settings) and 45 s (24 k-points, spin-polarised) on 4 vCPUs (Intel Xeon).", "r²SCAN+rVV10 single point, 14 runs (spin-polarised): from 7 s to 25 s (both of those: 24 atoms, 16 k-points, light settings) on 16 vCPUs, summing to 3.9 min.", "r²SCAN+rVV10 relaxation, 5 runs (spin-polarised): from 48 s (12 atoms, 48 k-points, 2 steps) to 8.8 min (12 atoms, 24 k-points, 25 steps) on 16 vCPUs (Intel Xeon), summing to 17 min.", "r²SCAN+rVV10 single point with band energies, 3 runs (24 atoms, spin-polarised): from 35 s (16 k-points, bands at 12 k-points) to 1.7 min (48 k-points, bands at 82 k-points) on 16 vCPUs (Intel Xeon), summing to 3.4 min.", "r²SCAN+rVV10+SOC single point with band energies, 2 runs (24 atoms, 16 k-points): 83 s (with a search for the band edges over many further k-points) and 91 s (bands at 12 k-points) on 16 vCPUs (Intel Xeon).", "Together these used 7.2 vCPU-hours."]}}